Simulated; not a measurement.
{"formula": "Sr3Au4Sb2", "space_group": "C2/m", "property": "optical response and colour of a metal", "method": {"name": "r²SCAN+rVV10", "program": "dft", "known_error": "In our tests on 21 metals, its reflectance near 633 nm missed the measured one by 4 percentage points in the median, but by 19 to 28 in copper, TiN and AuAl₂, and in an earlier test by 38 in VN."}, "notes": ["The spectrum is that of independent particles, without local fields or spin–orbit coupling. The free electrons' damping isn't calculated, but taken as 0.1 eV. The transitions between bands are smeared by 0.1 eV, and their lifetimes, which would smooth peaks and dips, are left out.", "A reflectance is a flat surface's at normal incidence, and the colour is that of its mirror reflection in daylight. They and ε are means over polarisations. The film is free-standing and has that mean ε, and the sunlight is AM1.5G. The sphere is far smaller than the wavelength, and a value for a range is a mean over photon energy.", "r²SCAN+rVV10 puts the filled d bands of Au too high, so any transitions from them begin too low, in a true metal by some tenths of an eV.", "The lowest plasmon is taken as the first energy at which ε₁ rises through zero with an ε₂ under 2, or under 5 if that zero is sharp. The strongest peak of energy loss can lie far higher. Over 8 eV ε₁ often grazes zero, so the plasmon can be many eV wide, and another zero could have counted. Its energy hasn't been tested against measurement."], "structure": {"cell": {"a": 11.693, "b": 4.676, "c": 9.249, "beta": 108.3}, "sites": [["Sr", "2a", 0, 0, 0], ["Sr", "4i", 0.337, 0, 0.3307], ["Au", "4i", 0.0552, 0, 0.3901], ["Au", "4i", 0.2776, 0, 0.9434], ["Sb", "4i", 0.3884, 0, 0.7201]], "relaxed_in": "r²SCAN+rVV10", "starting_structure": "a calculated one from the Alexandria database"}, "values": {"unscreened_plasma_energy_of_free_electrons_eV": 3.3, "least_unscreened_plasma_energy_over_polarisations_eV": 0.63, "polarisation_of_plasmon_and_onset": "in the direction in which the crystal conducts best", "lowest_plasmon_eV": 11.28, "interband_onset_eV": null, "reflectance_percent": {"450 nm": 51, "550 nm": 51, "633 nm": 48, "650 nm": 46}, "permittivity_at_633_nm": {"ε1": 12, "ε2": 18}, "interband_ε2": {"0.5 eV": 19, "0.75 eV": 11, "1 eV": 8.6, "1.25 eV": 7.6, "1.5 eV": 7.8, "2 eV": 19, "3 eV": 8.7, "5 eV": 7.1}, "colour_CIELAB": {"L*": 77, "a*": -3, "b*": 0, "C*": 3}, "sunlight_absorbed_by_an_opaque_piece_percent": 53, "daylight_through_a_10_nm_film_percent": 23, "width_of_hyperbolic_range_eV": 0.51, "absorption_of_a_small_sphere_in_water_um2_per_um3": {"400 to 700 nm": 18, "700 to 1350 nm": 6.2}, "mean_interband_ε2_from_800_to_2500_nm": 9.7}, "ground_state": {"method": "r²SCAN+rVV10", "program": "dft", "energy_above_hull_meV_per_atom": 33, "magnetic_order": "none"}, "notes_on_the_results": {"notes": ["The free electrons' plasma energy is 3.30 eV (4.2 along b, 3.8 at 27° from c and 0.6 at 46° from a). The plasmon is given for light polarised in the direction in which the crystal conducts best. That polarisation's ε₁ first rises through zero at 1.05 eV, but with an ε₂ of 7.6 that is too damped to count as a plasmon. The lowest zero that is sharp, or has little loss, is the plasmon at 11.28 eV.", "Up to 8 eV, the mean ε₂ of the transitions between bands has local peaks of 20 at 2.2 eV and 7.3 at 4.8 eV. For light polarised in the direction in which the crystal conducts best, the ε₂ of the transitions between bands is already over 1 at 0.3 eV, the lowest energy that is looked at, so no onset is given. A clear window, in which it stays under 1 just above the plasmon, is looked for only where the plasmon lies under 5 eV.", "At 633 nm, by axis, ε is 6.1 + 14i at 29° from c, 9.0 + 24i along b and 21 + 17i at 47° from a. Depending on the polarisation, the reflectance runs from 42 to 53%, a contrast of 10 points by the unrounded values.", "Between 0.5 and 5 eV, a small sphere of it in water absorbs with its most prominent peak at 3.28 eV, where its cross-section for each volume is 45 μm² per μm³ and ε is −0.10 + 4.3i for the polarisation that absorbs most. By 5 eV that cross-section has risen further, to 59. The sphere's plasmon needs ε₁ near −3.5 and a small ε₂.", "From 0.3 eV, the lowest energy that is looked at, to 0.81 eV the crystal is hyperbolic: ε₁ is negative for one polarisation and positive for another, and in both larger in size than ε₂. The loss matters least at 0.48 eV, where ε is −59 + 24i along b and 11 + 1.2i at 44° from a. Its upper end is set by the negative ε₁, and just beyond it ε is −11 + 11i along b."]}, "run_times": {"this_property": ["r²SCAN+rVV10 single point with independent-particle optics (9 atoms, 240 k-points, 120-point k-mesh for the optics, 150 bands, k·p interpolation between the k-points): 48 s on 16 vCPUs (AMD EPYC)."]}}